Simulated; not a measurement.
{"formula": "Mg(OH)2", "space_group": "P-3m1", "property": "the optical frequencies, with the atoms that move in each", "method": {"name": "lattice dynamics at Γ, starting from the crystal as relaxed in HSEsol", "program": "our DFT code", "run_in": "HSEsol", "as_run": ["Our DFT code calculated the vibrations at Γ by perturbation theory in HSEsol, for the relaxed crystal."], "in_general": "The harmonic frequencies at the zone centre of the primitive cell are calculated in the ground state's own method and magnetic order, for a metal or an insulator. They leave out the longitudinal shift, anharmonicity and the rest of the zone, so they can't show that a crystal is stable. Against 15 or more crystals' measurements, r²SCAN's and HSE06's highest frequency was typically 2 or 3% off, more if soft. Our DFT code gives the force constants, or VASP the forces on displaced atoms, from which our own scripts take them. The scripts impose the crystal's symmetry and the acoustic sum rule, and find the modes."}, "notes": ["Our DFT code calculated the vibrations at Γ by perturbation theory in HSEsol, for the relaxed crystal."], "values": {"lowest_optical_vibration_at_Γ_in_cm⁻¹": 289, "highest_vibration_at_Γ_without_the_longitudinal_shift_in_cm⁻¹": 3864}, "structure": {"cell": {"a": 3.122, "c": 4.599}, "sites": [["Mg", "1a", 0, 0, 0], ["O", "2d", "1/3", "2/3", 0.2247], ["H", "2d", "1/3", "2/3", 0.4334]], "relaxed_in": "HSEsol", "starting_structure": "a measured one from the Crystallography Open Database"}, "notes_on_the_results": {"notes": ["Optical vibrations at Γ in cm⁻¹, each with the element that has the largest share of its kinetic energy: 289 (×2, 99% O), 380 (×2, 58% Mg), 413 (×2, 92% H), 463 (94% O), 493 (58% Mg), 867 (×2, 99% H), 3811 (94% H), 3864 (94% H). In a polar crystal these are the transverse frequencies.", "Each element's frequency in cm⁻¹, if one of its atoms moved in every primitive cell, all in step, with the other atoms held, as a root mean square over sites and directions: Mg 322, O 622 and H 2220. That leaves out the forces between an atom and its own copies, the nearest 3.1 Å away, so an atom that moved alone could be far faster. The root mean square of all the frequencies at Γ, with the three acoustic ones as zero, is 1465 cm⁻¹."]}, "run_times": {"this_calculation": ["Our DFT code, HSEsol DFPT Γ-point phonons with their ground state (5 atoms, 288 k-points): 49 s on 16 vCPUs (Intel Xeon)."]}}